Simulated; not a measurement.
{"series": "Hf0.5Zr0.5O2 with 2n Al on cation sites and n anion vacancies, in a cell of 32 formula units, as a (111) film at -2% strain", "what_changes": "the number n", "about": "These values are gathered from the members' own records, and the series may have further members that aren't given here. A pair of members is compared in the methods that have both. The methods disagree on it if two put it in opposite orders, each by more than any stated margin, and it's otherwise too close to tell if one is within that margin. Signs are counted likewise. A percentage is null where the mean size is within the margin. Agreement between methods doesn't show that they're right.", "quantities": [{"quantity": "the monoclinic (P2₁/c) phase's energy over that of the polar phase in the film's named orientation, in meV per formula unit"}, {"quantity": "the tetragonal (P4₂/nmc) phase's energy over that of the polar phase in the film's named orientation, in meV per formula unit"}, {"quantity": "the best-oriented polar phase's energy over that of the polar phase in the film's named orientation, in meV per formula unit"}, {"quantity": "the polar phase's gap, in eV", "methods_and_checks": ["DFT, from structures that the learned potential PET-MAD proposed. Each semilocal functional has its own relaxations, and any other method is a single point on those of r²SCAN+rVV10. A film is a bulk cell, strained from its own composition's stress-free polar phase. The gap counts a defect's level. The nearest checks against measurements follow. The HSE06 gap, against a film of Hf0.5Zr0.5O2: 6% too high on 1 value (mark 10%). This met our marks."], "agreement": {"margin": 0.03, "all methods": {"on_each_pair's_order": {"agree": 1, "disagree": 0}}, "r²SCAN against r²SCAN+rVV10": {"on_each_pair's_order": {"agree": 1, "disagree": 0}, "mean_difference": -0.005, "mean_absolute_difference_as_percent_of_the_mean_size": 0.3}, "HSE06 against r²SCAN+rVV10": {"on_each_pair's_order": {"agree": 1, "disagree": 0}, "mean_difference": 1.14, "mean_absolute_difference_as_percent_of_the_mean_size": 26.0}}}, {"quantity": "the barrier to uniform reversal across the cation planes, in meV per formula unit"}, {"quantity": "the barrier on the lowest free path found, in meV per formula unit"}, {"quantity": "the polarisation that reverses across the cation planes, in μC/cm²", "methods_and_checks": ["DFT, from structures that the learned potential PET-MAD proposed. Each semilocal functional has its own relaxations, and any other method is a single point on those of r²SCAN+rVV10. A film is a bulk cell, strained from its own composition's stress-free polar phase. The nearest checks against measurements follow, for r²SCAN+rVV10. The polarisation by the tetragonal route, against spontaneous ones inferred from Y-doped HfO2 films: 12% off on 3 values (mark 20%). This met our marks. That polarisation, against √3 times the remanent one of (111) HfO2 films with Ce, Y or Zr: 2.1 times as large on 5 values (mark 20%); the changes are 46% off; 2 of 2 go the right way. This missed our marks. A remanent value counts only the part of a film that is polar and switches."]}]}